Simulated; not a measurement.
{"formula": "Rb2CaMnCl6", "space_group": "Fm-3m", "property": "relaxed structure and formation energy", "method": {"name": "r²SCAN+U+rVV10 (U = 1.7 eV on Mn)", "program": "dft", "known_error": "On oxides and halides with a U in our tests, it missed measured formation enthalpies by 0.03 eV per atom and volumes by 2% on average. Its competing phases and elements may have used any of our builds. Put on one zero, their energies agreed within 0.13 meV per atom in nine of ten, but about one magnetic run in fifty ended in another state."}, "notes": ["A learned potential took the relaxation's first steps, and DFT finished it. No distortion of lower symmetry was looked for, except any that an order of spins or orbitals brings, so the crystal may be unstable against one.", "The hull is built from a list of measured and predicted phases of these elements, in the same method. Most of those were relaxed by a learned potential and then loosely by DFT, which in a few left the potential's cell as it was.", "The energies of the metals with a U, and of O₂, F₂ and Cl₂, each have a shift that is fitted to measured formation enthalpies.", "The formation energy is relative to bcc Rb, fcc Ca, Mn's fitted energy and Cl₂'s fitted energy.", "Our list of phases has no other structure of this formula, so none was compared.", "Its gap is called direct or indirect in the zone of the magnetic cell, which is twice as large as the crystal's primitive cell and folds its bands.", "In our tests on five chlorides and bromides, the gap in r²SCAN with a U was up to 1.5 eV too narrow.", "r²SCAN+U+rVV10 can choose the wrong magnetic order, or give one to a crystal that really has none."], "values": {"formation_energy_eV_per_atom": -2.245, "energy_above_hull_meV_per_atom": 10, "band_gap_eV": 4.82, "gap_is_direct": true, "least_direct_gap_eV": 4.82, "density_g_per_cm3": 2.87, "volume_Å3_per_atom": 27.72, "magnetic_order": "antiferromagnetic", "kind_of_order_is_decided_in_this_method": true, "net_moment_μB_per_formula_unit": 0.0, "dimensions_of_bonding": 3, "is_polar": false, "nearest_neighbours_Å": {"Mn–Cl": 2.51, "Ca–Cl": 2.67, "Rb–Cl": 3.66}, "neighbours": {"Rb": "12 Cl at 3.66 Å [RbCl₁₂ cuboctahedron]", "Ca": "6 Cl at 2.67 Å [CaCl₆ octahedron]", "Mn": "6 Cl at 2.51 Å [MnCl₆ octahedron]", "Cl": "1 Mn at 2.51 Å, 1 Ca at 2.67 Å and 4 Rb at 3.66 Å"}, "lowest_mixture_of_other_formulas": [{"formula": "RbCaCl3", "space_group": "Pnma", "share_of_atoms": 0.5, "formation_energy_eV_per_atom": -2.578, "structure_is_from": "Alexandria"}, {"formula": "RbMnCl3", "space_group": "P6_3/mmc", "share_of_atoms": 0.5, "formation_energy_eV_per_atom": -1.933, "structure_is_from": "the Materials Project"}], "energy_above_that_mixture_meV_per_atom": 10}, "structure": {"cell": {"a": 10.351}, "sites": [["Rb", "8c", 0.25, 0.25, 0.25], ["Ca", "4a", 0, 0, 0], ["Mn", "4b", 0.5, 0.5, 0.5], ["Cl", "24e", 0.2575, 0, 0]], "relaxed_in": "r²SCAN+U+rVV10 (U = 1.7 eV on Mn)", "before_relaxation": {"source": "a calculated one from the Alexandria database", "space_group": "Fm-3m", "cell": {"a": 10.5}, "sites": [["Rb", "8c", 0.25, 0.25, 0.25], ["Ca", "4a", 0, 0, 0], ["Mn", "4b", 0.5, 0.5, 0.5], ["Cl", "24e", 0.2586, 0, 0]]}}, "notes_on_the_results": {"notes": ["Through its 6 Cl, Ca shares corners with 6 Mn. Through its 6 Cl, Mn shares corners with 6 Ca. That count leaves out Rb.", "The spins lie 7.3 Å or more apart and hardly couple, so they would be paramagnetic at all but the lowest temperatures.", "Occupations of the d shells' natural orbitals, out of 1 for each spin, with U = 1.7 eV on Mn: Mn, majority 1.00 × 3, 0.99 × 2 and minority 0.09 × 2, 0.03 × 3."]}, "run_times": {"relaxation_and_ground_state": ["The learned potential PET-OMat, first guess at the structure, which DFT may not use (10 atoms): 8 s on 4 vCPUs (Intel Xeon).", "r²SCAN+U+rVV10 single point, 5 runs (spin-polarised): from 10 s (10 atoms, 3×3×3 k-mesh) to 24 s (20 atoms, 32 k-points, light settings) on 4 vCPUs (Intel Xeon), summing to 76 s.", "r²SCAN+U+rVV10 single point, 2 runs (20 atoms, spin-polarised): 5 s (32 k-points, light settings) and 8 s (108 k-points) on 16 vCPUs (Intel Xeon).", "r²SCAN+U+rVV10 relaxation (10 atoms, 3×3×3 k-mesh, spin-polarised, 5 steps): 15 s on 4 vCPUs (Intel Xeon).", "r²SCAN+U+rVV10 single point with band energies, 2 runs (20 atoms, 108 k-points, spin-polarised): 15 s (bands at 19 k-points) and 31 s (bands at 27 k-points) on 16 vCPUs (Intel Xeon).", "Together these used 22 vCPU-minutes."]}}